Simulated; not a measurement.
{"formula": "Ag2HgSiS4", "space_group": "I-42m", "property": "point defect", "of": {"defect": "S on Si's site"}, "method": {"name": "HSE06 supercell at one k-point, with the atoms held where r²SCAN left them after a search in PBEsol, and corrected for its size", "program": "VASP 6.6.1, with our DFT code for the band gap and the permittivities, and pydefect 0.10.1 for the correction"}, "notes": ["Charges from +2 to −2 were calculated, in a supercell of 48 atoms whose images lie 10.5 Å apart. There, at one mean-value k-point, away from Γ, VASP relaxed 17 defect structures with PBEsol, and then, with r²SCAN, the best at each charge that the defect held. A relaxation stops, often at its first step in the second functional, once it is predicted to gain under 4 meV more in the first or 8 meV in the second, and that gain is counted. One that runs out of steps may have up to 50 meV left. The size correction (after Kumagai and Oba) uses a static permittivity of 9.4 to 15.1 by axis.", "Only the nearest neighbours are listed, so longer bonds may be left out.", "The remaining notes are on the crystal's structure and ground state.", "r²SCAN puts Cu's and Ag's filled d levels too high, so such a compound's gap is typically 0.6 to 1.1 eV too narrow, and can close."], "caution": "Some of these results are doubtful; see the notes after them.", "values": {"host_band_gap_eV": 1.53, "stable_charges": [2, 0, -1, -2], "further_charges_may_be_stable": true, "transition_levels": [{"charges": "+2/0", "above_valence_band_eV": 0.7, "below_conduction_band_eV": 0.83}, {"charges": "0/-1", "above_valence_band_eV": 1.07, "below_conduction_band_eV": 0.46}, {"charges": "-1/-2", "above_valence_band_eV": 1.31, "below_conduction_band_eV": 0.22}]}, "structure": {"cell": {"a": 5.567, "c": 11.573}, "sites": [["Ag", "4d", 0, 0.5, 0.25], ["Hg", "2a", 0, 0, 0], ["Si", "2b", 0, 0, 0.5], ["S", "8i", 0.2155, 0.2155, 0.3873]], "relaxed_in": "r²SCAN", "starting_structure": "a calculated one, made by putting other elements into a structure from the Materials Project or the Crystallography Open Database and relaxing it with the learned potential PET-OMat"}, "ground_state": {"method": "r²SCAN", "program": "our DFT code", "energy_above_hull_meV_per_atom": 10, "magnetic_order": "none"}, "notes_on_the_results": {"notes": ["VASP then ran HSE06 on five of the defect's structures and on the perfect cell, with the atoms held. Those are the states that were stable in r²SCAN or might become so, and the hybrid hasn't tested any other charge. The valence-band top is the perfect cell's highest level, moved by r²SCAN's step from its k-point to the true top, and the gap of 1.5 eV is HSE06's by our DFT code. These values leave out spin–orbit coupling, which hardly changes the ground state's gap.", "As the Fermi level rises through the gap, the defect's charge goes from +2 to 0, then −1, then −2. (+2/0) lies 0.70 eV above the valence-band top and 0.83 eV below the conduction-band bottom. It takes more than one electron at once, but there the charge +1 lies 0.06 eV higher, so near that a negative U isn't shown. (0/−1) lies 1.07 eV above the valence-band top and 0.46 eV below the conduction-band bottom. (−1/−2) lies 1.31 eV above the valence-band top and 0.22 eV below the conduction-band bottom.", "Counting from the valence-band top, the study from r²SCAN's energies, in the same gap, has (+2/+1) at 0.44 eV; (+1/0) at 0.61 eV; (0/−1) at 1.10 eV; (−1/−2) at 1.30 eV.", "At a charge of +2, it has 4 S at 2.05 to 2.10 Å, where Si had 4 S at 2.14 Å. At a charge of 0, it has 2 S at 2.08 Å, where Si had 4 S at 2.14 Å (of which 2 S are now 2.63 to 2.67 Å away), and lies 0.4 Å off the site. At a charge of −1, with one unpaired electron and 62% of the atoms' spin on three S, it has 2 S at 2.08 Å, where Si had 4 S at 2.14 Å (of which 2 S are now 2.93 Å away), and lies 0.7 Å off the site. At a charge of −2, it has 2 S at 2.07 to 2.13 Å, where Si had 4 S at 2.14 Å (of which 2 S are now 2.85 to 3.05 Å away), and lies 1.1 Å off the site, and one Hg atom has moved 1.0 Å off its site.", "That near the conduction-band bottom, and at so high a charge, (−1/−2) may not lie in the gap at all, given the error of the correction for the cell's size.", "The remaining notes are on the crystal's structure and ground state.", "The crystal lies 10 meV per atom above another structure of this formula, one built by analogy with a form of Cu₂HgSiS₄, in space group Pmn2_1."], "on_the_method": {"known_error": "This sort of defect wasn't checked systematically, but donors' levels deeper than 0.1 eV were 0.3 eV from measured ones on average, and anion vacancies' 0.5 eV."}}, "run_times": {"this_property": ["Our DFT code, HSE06 single point with band energies (8 atoms, 75 k-points, bands at 3 k-points): 37 s on 16 vCPUs (AMD EPYC).", "Our DFT code, r²SCAN single point with band energies (8 atoms, 147 k-points, bands at 4 k-points): 7 s on 4 vCPUs (AMD EPYC).", "Our DFT code, r²SCAN DFPT Γ-point phonons, permittivity and Born charges with their ground state (8 atoms, 147 k-points, 8×8×8 k-mesh for the density and further k-points of its own for the field's response): 43 s on 16 vCPUs (AMD EPYC).", "Our DFT code, r²SCAN DFPT Γ-point phonons with their ground state (8 atoms, 600 k-points): 47 s on 16 vCPUs (AMD EPYC).", "pydefect, finite-size charge corrections, 21 runs: 2 to 5 s each on 4 vCPUs (AMD EPYC), summing to 67 s.", "Its runs, timed or not, include those on the perfect crystal, and the semilocal search for the defect's structures."]}}